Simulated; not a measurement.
{"formula": "Y2GaBi", "space_group": "Cmcm", "property": "electric field gradients and quadrupole couplings", "method": {"name": "r²SCAN+rVV10", "program": "dft", "known_error": "In our tests on 74 crystals, 83 quadrupole couplings of various elements lay typically 10% from the measured ones, and within 25% four times in five, though small ones can be far off."}, "notes": ["The gradients are for atoms at rest. Vzz is the tensor's principal value of largest size. A coupling is the size of eQVzz/h, for the isotope's tabulated quadrupole moment Q (Stone, IAEA, INDC(NDS)-0833, 2021, and for Bi arXiv:2503.19488). A site's number counts its element's sites in the structure's order. The gradients are calculated with harder PAW data than usual, which can change the gradients at elements other than Bi by about a tenth.", "Spin–orbit coupling is left out, which can move the gradients at and beside Bi. In our tests it moved some heavy elements' by next to nothing, and Bi's in Bi₂Se₃ by over half."], "caution": "Some of these results are doubtful; see the notes after them.", "structure": {"cell": {"a": 4.437, "b": 23.373, "c": 4.257}, "sites": [["Y", "4c", 0, 0.0587, 0.25], ["Y", "4c", 0, 0.3252, 0.25], ["Ga", "4c", 0, 0.4644, 0.25], ["Bi", "4c", 0, 0.1893, 0.25]], "relaxed_in": "r²SCAN+rVV10", "starting_structure": "a calculated one from the Alexandria database"}, "values": {"sites": {"Y1": {"Vzz_1e21_V_per_m2": 1.91, "asymmetry": 0.74}, "Y2": {"Vzz_1e21_V_per_m2": 2.64, "asymmetry": 0.14}, "Ga": {"Vzz_1e21_V_per_m2": -5.19, "asymmetry": 0.7, "isotope": "69Ga", "quadrupole_coupling_size_MHz": 21.5, "highest_NQR_line_MHz": 11.6}, "Bi": {"Vzz_1e21_V_per_m2": -2.31, "asymmetry": 0.54, "Vzz_axis": "along b (towards a neighbouring Y)", "isotope": "209Bi", "quadrupole_coupling_size_MHz": 23.6, "highest_NQR_line_MHz": 3.83}}}, "ground_state": {"method": "r²SCAN+rVV10", "program": "dft", "energy_above_hull_meV_per_atom": 62, "magnetic_order": "none"}, "notes_on_the_results": {"notes": ["At Bi, a coarser mesh of k-points changes the gradient by 18%.", "By Löwdin's projections, Bi's p orbital along the axis of Vzz holds 1.32 electrons, and the two across it 1.30 each on average. These counts move charge from anions to cations, so they compare only between sites with like neighbours, and to about 0.03 electron. In our tests an imbalance of under 0.2 electron followed the gradient poorly.", "At Y1, Y2 and Ga, a coarser mesh of k-points may change the gradient by up to a quarter, or by 0.04 × 10²¹ V/m² where it is small."]}, "run_times": {"this_property": ["r²SCAN+rVV10 single point with electric field gradients, 2 runs (8 atoms, 800 eV cutoff): 41 s (880 k-points) and 79 s (1,980 k-points) on 16 vCPUs (AMD EPYC).", "r²SCAN+rVV10 single point (8 atoms, 480 k-points): 17 s on 16 vCPUs (AMD EPYC).", "Together these used 37 vCPU-minutes."]}}